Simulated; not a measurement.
{"formula": "Sc2C", "space_group": "P6_3/mmc", "property": "magnetic ground state among collinear orders", "method": {"name": "r²SCAN", "program": "dft", "known_error": "On metals with no moment on V to Ni or in an f shell in our tests, it told rightly whether a magnet has a net moment or is an antiferromagnet in 4 of 7, gave moments to 7 of 18 that have no magnetic order, and made weak magnets' moments several times too large. Its competing phases and elements may have used any of our builds. Put on one zero, their energies agreed within 0.13 meV per atom in nine of ten, but about one magnetic run in fifty ended in another state."}, "notes": ["The moments are spins alone, and a site's is that within a sphere whose radius is about 0.4 of its atom's shortest bond."], "caution": "Some of these results are doubtful; see the notes after them.", "values": {"magnetic_order": "ferromagnetic", "kind_of_order_is_decided_in_this_method": false, "net_moment_μB_per_formula_unit": 0.27, "magnetisation_T": 0.058, "site_moments_μB": {"Sc": 0.04}, "spin_polarisation_at_fermi_level_percent": -7, "list_of_orders": [{"order": "parallel spins", "energy_meV_per_magnetic_atom": 0}, {"order": "no moments", "energy_meV_per_magnetic_atom": 4.6}]}, "structure": {"cell": {"a": 3.308, "c": 11.415}, "sites": [["Sc", "4f", "1/3", "2/3", 0.1077], ["C", "2a", 0, 0, 0]], "relaxed_in": "r²SCAN", "starting_structure": "a calculated one from the Alexandria database"}, "ground_state": {"method": "r²SCAN", "program": "dft", "energy_above_hull_meV_per_atom": 46}, "notes_on_the_results": {"notes": ["By their coarse meshes of k-points, the list's energies can be several meV off.", "The polarisation is averaged over about 0.1 eV, and is negative since it favours the minority spin.", "The crystal lies 46 meV per atom above another structure of this formula, one built by analogy with a form of Lu₂C, in space group R-3m.", "The magnetic order is undecided, since the lowest states are too close to rank with confidence. The values are for one of them. DFT often gives a metal weak moments that the real one lacks, so this one's may not be real.", "No state is clearly lower than this one, of those found from seven collinear starts. The list's distances and energies, per Sc, are from rougher runs with fewer k-points, on the structure relaxed from parallel spins. With the two compared states relaxed and with the full k-points, the best other state lies 3.8 meV per Sc higher. One rougher run, whose opposed spins are slight within the atomic spheres, ended 2.7 meV per Sc above parallel spins, and isn't counted among the other states."]}}